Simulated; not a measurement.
{"formula": "KLiTcF6", "space_group": "P-31c", "property": "refractive index and optical absorption", "method": {"name": "r²SCAN by independent particles, moved to HSE06's gap, without excitons, local fields, phonons or spin–orbit coupling", "program": "dft", "known_error": "We have no test on magnets, and in our tests on 54 other crystals with direct gaps over 1.2 eV, it missed the refractive index measured below the gap by 3% on average."}, "notes": ["In a magnet one shift for all transitions is crude, and those within an ion's own shell, which colour many such crystals, are missing.", "The onsets share the error of HSE06's gap. In our one test on a magnet of a 4d or 5d metal HSE06's gap was about 2 eV wider than the measured one, and in 44 magnetic insulators of 3d metals it missed by 0.7 eV on average.", "The remaining notes are on the crystal's structure and ground state.", "r²SCAN can choose the wrong magnetic order, or give one to a crystal that really has none."], "caution": "The crystal's structure or ground state is in some doubt; see the notes after the results.", "values": {"refractive_index_at_long_wavelengths": 1.47, "electronic_permittivity": 2.17, "refractive_index_at_589_nm": 1.49, "refractive_index_at_589_nm_by_polarisation": {"across c": 1.49, "along c": 1.48}, "birefringence_at_long_wavelengths": 0.014, "birefringence_at_589_nm": 0.014, "abbe_number": 60, "onset_of_direct_absorption_at_1_per_μm_eV": 5.94, "onset_above_band_gap_eV": 1.46, "onset_of_direct_absorption_at_10_per_μm_eV": 7.44, "direct_absorption_at_589_nm_per_μm": 0, "efficiency_of_an_ideal_solar_cell_0.5_μm_thick_by_direct_absorption_percent": 0.0}, "structure": {"cell": {"a": 5.249, "c": 11.578}, "sites": [["K", "2b", 0, 0, 0], ["Li", "2c", "1/3", "2/3", 0.25], ["Tc", "2d", "2/3", "1/3", 0.25], ["F", "12i", 0.014, 0.3728, 0.6564]], "relaxed_in": "r²SCAN", "starting_structure": "a calculated one from the Alexandria database"}, "ground_state": {"method": "r²SCAN", "program": "dft", "energy_above_hull_meV_per_atom": 17, "magnetic_order": "ferromagnetic", "kind_of_order_is_decided_in_this_method": false}, "notes_on_the_results": {"notes": ["Every transition is moved up by 1.64 eV, which makes the least direct gap 5.86 eV, as in HSE06. The band gap in HSE06 is 4.48 eV, and without a phonon or the flip of a spin nothing is absorbed between the two.", "The transition across r²SCAN's least direct gap, at M, is forbidden or nearly so: its Kane energy 2|p|²/m is under 0.01 eV. The first transition at that point whose mean Kane energy is 1 eV or more lies 1.91 eV higher.", "The polarisations' onsets lie close together: their spread, from where one reaches 1 per μm to where all do, is 0.02 eV.", "Up to 13 eV, the mean ε₂, smoothed by 0.1 eV, has peaks of 4.1 at 7.9 eV, 2.8 at 9.5 eV, 4.0 at 10.3 eV and 2.7 at 11.1 eV.", "The remaining notes are on the crystal's structure and ground state.", "The magnetic order is undecided, since the lowest states are too close to rank with confidence.", "Without a U, the gap in r²SCAN of a compound with moments on an open d shell can be several times too narrow."]}, "run_times": {"this_property": ["HSE06 single point (18 atoms, 32 k-points, spin-polarised): 28 s on 16 vCPUs (Intel Xeon).", "r²SCAN single point with independent-particle optics (18 atoms, 196 k-points, 140 bands, k·p interpolation between the k-points, spin-polarised): 70 s on 16 vCPUs (Intel Xeon).", "r²SCAN single point with independent-particle optics (18 atoms, 196 k-points, 1 k-point for the optics, 43 empty bands, spin-polarised): 19 s on 16 vCPUs (AMD EPYC).", "Together these used 31 vCPU-minutes."]}}